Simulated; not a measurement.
{"formula": "Sr4Bi2O9", "space_group": "P2_1/c", "property": "point defect", "of": {"defect": "Bi on Sr's site", "site": ["Sr", "4e", 0.1592, 0.001, 0.6673]}, "method": {"name": "HSE06 supercell at one k-point, with the atoms held where r²SCAN left them after a search in PBEsol, and corrected for its size", "program": "VASP 6.6.1, with our DFT code for the band gap and the permittivities, and pydefect 0.10.1 for the correction"}, "notes": ["Only the nearest neighbours are listed, so longer bonds may be left out.", "The remaining notes are on the crystal's structure and ground state.", "The gap in r²SCAN is typically 20 to 30% too narrow, by our tests."], "caution": "Some of these results are doubtful; see the notes after them.", "values": {"host_band_gap_eV": 2.36, "stable_charges": null, "transition_levels": [{"charges": "+3/+1", "above_valence_band_eV": null, "below_conduction_band_eV": null}, {"charges": "+1/0", "above_valence_band_eV": null, "below_conduction_band_eV": null}]}, "structure": {"cell": {"a": 8.45, "b": 6.124, "c": 19.716, "beta": 114.96}, "sites": [["Sr", "4e", 0.0718, 0.0525, 0.8293], ["Sr", "4e", 0.1592, 0.001, 0.6673], ["Sr", "4e", 0.2499, 0.5528, 0.0097], ["Sr", "4e", 0.4177, 0.0477, 0.1667], ["Bi", "2a", 0, 0, 0], ["Bi", "2b", 0.5, 0, 0], ["Bi", "4e", 0.3303, 0.5069, 0.8376], ["O", "4e", 0.0912, 0.2107, 0.5548], ["O", "4e", 0.143, 0.6637, 0.5986], ["O", "4e", 0.1518, 0.0513, 0.3792], ["O", "4e", 0.194, 0.1896, 0.2462], ["O", "4e", 0.2166, 0.7133, 0.2788], ["O", "4e", 0.2256, 0.5388, 0.4666], ["O", "4e", 0.4623, 0.0336, 0.6907], ["O", "4e", 0.4697, 0.2046, 0.9065], ["O", "4e", 0.4967, 0.7176, 0.9353]], "relaxed_in": "r²SCAN", "starting_structure": "a guess, made by putting other elements into another crystal's structure, and relaxing or resizing it with learned potentials"}, "ground_state": {"method": "r²SCAN", "program": "our DFT code", "energy_above_hull_meV_per_atom": 0, "magnetic_order": "none"}, "notes_on_the_results": {"notes": ["Charges from +3 to +1 were calculated, in a supercell of 120 atoms whose images lie 10.4 Å apart. There, at one mean-value k-point, away from Γ, VASP relaxed twelve defect structures with PBEsol, and then, with r²SCAN, the best at each charge that the defect held. A relaxation stops, often at its first step in the second functional, once it is predicted to gain under 4 meV more in the first or 8 meV in the second, and that gain is counted. One that runs out of steps may have up to 50 meV left. The size correction (after Kumagai and Oba) uses a static permittivity of 16 to 25 by axis. Of three sites it is on the one that is lowest at a charge of +3, by 1.81 and 1.93 eV in PBEsol. Its other charges were started only there, and on another site its levels may differ. Of the four sites that Sr has, only three were calculated.", "VASP then ran HSE06 on two of the defect's structures and on the perfect cell, with the atoms held. Those are the states that were stable in r²SCAN or might become so, and the hybrid hasn't tested any other charge. The valence-band top is the perfect cell's highest level, moved by r²SCAN's step from its k-point to the true top, and the gap of 2.4 eV is HSE06's by our DFT code. These values leave out spin–orbit coupling, which widens the ground state's gap by 0.03 eV.", "The study in r²SCAN has these doubts. No charge more negative than +1 was calculated. The defect may rearrange again to take more carriers, so which of those are stable isn't known. The hybrid ran only on its structures, so a level beside a charge of 0 isn't settled here either.", "As the Fermi level rises through the gap, the defect's charge seems to go from +3 to +1, then 0. (+3/+1) isn't settled: at a charge of +2, not every starting structure settled in the search for a distortion that traps its electron. Whatever that state's energy, the charges +3 and +1 cross 1.47 eV above the valence-band top and 0.89 eV below the conduction-band bottom. The charge of +1 may not be stable at all, since the state at a charge of +2 may lie lower. (+1/0) isn't settled: at a charge of 0, its electron might trap itself in so polar a crystal, and no distortion that would trap it was calculated. It isn't known whether the defect can turn negative.", "Counting from the valence-band top, the study from r²SCAN's energies, in the same gap, has (+3/+1) unsettled at 1.55 eV; (+1/0) not settled. Not all of that study's levels are settled.", "At a charge of +3, it has 6 O at 2.14 to 2.16 Å, where Sr had 6 O at 2.39 to 2.44 Å. At a charge of +1, it has 6 O at 2.27 to 2.30 Å, where Sr had 6 O at 2.39 to 2.44 Å.", "Not every starting structure settled in the search for a distortion that traps an electron at a charge of +3, so a lower state at a charge of +2 may have been missed."], "on_the_method": {"known_error": "This sort of defect wasn't checked systematically, but donors' levels deeper than 0.1 eV were 0.3 eV from measured ones on average, and anion vacancies' 0.5 eV."}}, "run_times": {"this_property": ["Our DFT code, r²SCAN single point (60 atoms, 12 k-points): 12 s on 16 vCPUs (Intel Xeon).", "Our DFT code, HSE06 single point with band energies (60 atoms, 8 k-points, bands at 3 k-points): 4.8 min on 32 vCPUs (Intel Xeon).", "Our DFT code, r²SCAN single point with band energies (60 atoms, 30 k-points, bands at 4 k-points): 33 s on 16 vCPUs (Intel Xeon).", "Our DFT code, r²SCAN DFPT Γ-point phonons, permittivity and Born charges with their ground state (60 atoms, 24 k-points, further k-points of its own for the field's response): 22 min on 16 vCPUs (Intel Xeon).", "pydefect, finite-size charge corrections, 24 runs: 2 to 5 s each on 4 vCPUs, summing to 65 s.", "Its runs, timed or not, include those on the perfect crystal, and the semilocal search for the defect's structures."]}}